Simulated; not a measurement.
{"formula": "HfZnGa", "space_group": "Imma", "property": "electric field gradients and quadrupole couplings", "method": {"name": "r²SCAN", "program": "dft", "known_error": "These runs use the DFT code's usual PAW data, as the ground state did."}, "notes": ["The gradients are for atoms at rest. Vzz is the tensor's principal value of largest size. A coupling is the size of eQVzz/h, for the isotope's tabulated quadrupole moment Q (Stone, IAEA, INDC(NDS)-0833, 2021).", "Spin–orbit coupling is left out, which can move the gradients at and beside Hf. In our tests it moved some heavy elements' by next to nothing, and Bi's in Bi₂Se₃ by over half.", "The gradients are those of the magnetic state, whose order, uneven filling of the orbitals or slight distortion can give a site a gradient or an asymmetry that the structure's symmetry forbids. Where it makes a site's atoms differ, the largest is given. An NQR line leaves out the hyperfine field of that order, which would split it."], "caution": "Some of these results are doubtful; see the notes after them.", "values": {"sites": {"Hf": {"Vzz_1e21_V_per_m2": 1.87, "asymmetry": 0.39, "isotope": "177Hf", "quadrupole_coupling_size_MHz": 153, "highest_NQR_line_MHz": 32.2}, "Zn": {"Vzz_1e21_V_per_m2": 3.51, "asymmetry": 0.61, "isotope": "67Zn", "quadrupole_coupling_size_MHz": 10.3, "highest_NQR_line_MHz": 2.92}, "Ga": {"Vzz_1e21_V_per_m2": 5.79, "asymmetry": 0.38, "Vzz_axis": "at 40° to its shortest bond (to Zn)", "isotope": "69Ga", "quadrupole_coupling_size_MHz": 23.9, "highest_NQR_line_MHz": 12.3}}}, "structure": {"cell": {"a": 5.102, "b": 5.239, "c": 7.303}, "sites": [["Hf", "4e", 0, 0.25, 0.6252], ["Zn", "4c", 0.25, 0.25, 0.25], ["Ga", "4a", 0, 0, 0]], "relaxed_in": "r²SCAN", "starting_structure": "a guess, made by putting other elements into another crystal's structure, and relaxing or resizing it with learned potentials"}, "ground_state": {"method": "r²SCAN", "program": "dft", "energy_above_hull_meV_per_atom": 50, "magnetic_order": "antiferromagnetic", "kind_of_order_is_decided_in_this_method": false}, "notes_on_the_results": {"notes": ["By Löwdin's projections in the DFT code, Ga's p orbital along the axis of Vzz holds 0.84 electrons, and the two across it 1.01 each on average. These counts move charge from anions to cations, so they compare only between sites with like neighbours, and to about 0.03 electron. In our tests an imbalance of under 0.2 electron followed the gradient poorly.", "At Hf and Zn, a coarser mesh of k-points may change the gradient by up to a quarter, or by 0.04 × 10²¹ V/m² where it is small.", "The remaining notes are on the crystal's structure and ground state.", "The magnetic order is undecided, since the lowest states are too close to rank with confidence. Only some starts reach its moments, and DFT often gives such a metal moments that the real one lacks, so this one's may not be real."]}, "run_times": {"this_property": ["r²SCAN single point with electric field gradients (12 atoms, 1,029 k-points, spin-polarised): 82 s on 16 vCPUs (Intel Xeon).", "r²SCAN single point with electric field gradients on a coarser k-mesh as a check (12 atoms, 500 k-points, spin-polarised): 59 s on 16 vCPUs (Intel Xeon).", "r²SCAN single point, 2 runs (12 atoms, 500 k-points, spin-polarised): 76 to 92 s each on 16 vCPUs (Intel Xeon).", "Together these used 82 vCPU-minutes."]}}